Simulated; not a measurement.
{"formula": "Ba2CoSi2O7", "space_group": "C2/c", "property": "lattice thermal conductivity", "of": {"temperature_K": 600}, "method": {"name": "the phonons' Boltzmann equation with three-phonon, four-phonon and isotope scattering but none by spins, and wave-like tunnelling between branches, on forces from r²SCAN+U", "program": "The DFT code, phono3py 4.13 and FourPhonon 1.3, with our own scripts for the force constants", "known_error": "In our test of r²SCAN near 300 K on 7 crystals with such strongly damped phonons, it was typically a factor of 1.4 from the measured value, and mostly too low. None of those was a metal or a magnet, or held hydrogen."}, "notes": ["The conductivity is a mean over directions, for the perfect lattice as it is at 0 K, whether or not that survives to this temperature.", "The force constants were fitted to the forces in 70 randomly displaced supercells, with Born charges found by perturbation theory with PBEsol+U, on the crystal as relaxed in that, with a U of 3.32 eV on Co.", "The forces are those of the antiferromagnetic state that was calculated, at 0 K. Heat that the spins carry is left out, and so is their scattering of phonons. That scattering would lower the lattice's part, above all where the spins are disordered. In our test at 300 K, MnF₂, MnO and MnTe, and NiO and Fe₂O₃ with a U, came out at 0.7 to 1.4 times their measured conductivities, but Cr₂O₃ at 3.4 times.", "The strongest bonds set the cubic forces' share, which says little of a loosely held atom.", "The carriers' medians are weighted by the heat that each mode carries, and that of the free path needn't be the product of the other two. These medians follow whichever modes still carry the heat, so more scattering can raise them.", "Branches are counted from the lowest at each wavevector.", "The phonons' mesh has 250 wavevectors, and a listed mode's share of the heat is that of all its equivalent wavevectors together. The modes nearest Γ also stand for the longer waves that the mesh misses, so their shares, and those of the lowest frequencies, depend on the mesh.", "Tunnelling between branches is in the conductivity, and is left out of the shares of the heat and of the medians.", "The grains' walls are taken to scatter every phonon. The values by axis within one grain have the bulk crystal's tunnelling.", "An element's sites are numbered in the order in which the structure lists them.", "The heat capacity and the diffusivity too are the vibrations' alone.", "Wavevectors q are in the reciprocal axes of the conventional cell.", "The remaining notes are on the crystal's structure and ground state.", "In our tests on oxides, the gap in r²SCAN with a U missed measured ones by 0.5 eV on average, and was about as often too wide as too narrow.", "r²SCAN+U can choose the wrong magnetic order, or give one to a crystal that really has none."], "caution": "Some of these results are doubtful; see the notes after them.", "structure": {"cell": {"a": 8.469, "b": 10.742, "c": 8.485, "beta": 111.44}, "sites": [["Ba", "8f", 0.2265, 0.0419, 0.4737], ["Co", "4e", 0, 0.7423, 0.25], ["Si", "8f", 0.1135, 0.2823, 0.1378], ["O", "4e", 0, 0.3332, 0.25], ["O", "8f", 0.0272, 0.353, 0.9565], ["O", "8f", 0.1099, 0.1329, 0.1321], ["O", "8f", 0.2001, 0.1563, 0.7637]], "relaxed_in": "r²SCAN+U (U = 2.3 eV on Co)", "starting_structure": "a measured one from the Crystallography Open Database"}, "values": {"conductivity_W_per_m_K": 1.6, "conductivity_by_axis_W_per_m_K": {"a": 1.9, "b": 1.4, "c": 1.9}, "principal_conductivities_W_per_m_K": [1.4, 1.5, 2.1], "isotopically_pure_conductivity_W_per_m_K": 1.6, "conductivity_in_100_nm_grains_W_per_m_K": 1.4, "conductivity_by_axis_within_one_100_nm_grain_W_per_m_K": {"a": 1.7, "b": 1.1, "c": 1.7}, "frequency_below_which_heat_is_carried_in_100_nm_grains_cm-1": {"50%": 54, "90%": 304}, "percent_of_heat_by_the_lowest_three_branches_in_100_nm_grains": 69, "lattice_thermal_diffusivity_mm2_per_s": 0.66, "isochoric_heat_capacity_MJ_per_m3_K": 2.49, "heat_carriers": {"median_free_path_nm": 13, "median_speed_km_per_s": 2.5, "median_lifetime_ps": 4.4, "percent_of_heat_capacity_that_carries_half_the_heat": 0.62}, "frequency_below_which_heat_is_carried_cm-1": {"50%": 49, "90%": 234}, "percent_of_heat_by_frequency_cm-1": {"0 to 100": 80, "100 to 200": 9, "200 to 300": 3, "300 to 400": 1, "400 to 500": 2, "500 to 600": 1, "over 600": 4}, "percent_of_heat_by_branch": {"1": 24, "2": 28, "3": 22, "4": 2, "5": 1, "6": 1, "7 to 72": 22}, "modes_that_carry_the_most_heat": [{"branch": 3, "at": "q = (0, 1/5, 0)", "equivalent_wavevectors": 2, "frequency_cm-1": 32, "speed_km_per_s": 5.1, "lifetime_ps": 22, "percent_of_heat": 6.2}, {"branch": 2, "at": "q = (0, 1/5, 1/5)", "equivalent_wavevectors": 4, "frequency_cm-1": 30, "speed_km_per_s": 2.8, "lifetime_ps": 16, "percent_of_heat": 3.0}, {"branch": 3, "at": "q = (1/5, 0, 0)", "equivalent_wavevectors": 2, "frequency_cm-1": 43, "speed_km_per_s": 4.7, "lifetime_ps": 6.8, "percent_of_heat": 2.3}, {"branch": 2, "at": "q = (1/5, 1/5, 0)", "equivalent_wavevectors": 4, "frequency_cm-1": 30, "speed_km_per_s": 2.7, "lifetime_ps": 13, "percent_of_heat": 2.3}, {"branch": 2, "at": "q = (1/5, 0, 0)", "equivalent_wavevectors": 2, "frequency_cm-1": 24, "speed_km_per_s": 2.7, "lifetime_ps": 20, "percent_of_heat": 2.2}, {"branch": 2, "at": "q = (1/5, 1/5, −1/5)", "equivalent_wavevectors": 4, "frequency_cm-1": 35, "speed_km_per_s": 2.9, "lifetime_ps": 11, "percent_of_heat": 2.2}, {"branch": 1, "at": "q = (1/5, 1/5, 0)", "equivalent_wavevectors": 4, "frequency_cm-1": 27, "speed_km_per_s": 2.4, "lifetime_ps": 15, "percent_of_heat": 2.2}, {"branch": 2, "at": "q = (0, 0, 1/5)", "equivalent_wavevectors": 2, "frequency_cm-1": 23, "speed_km_per_s": 2.5, "lifetime_ps": 20, "percent_of_heat": 2.0}], "heat_capacity_weighted_anharmonic_linewidth_percent_of_frequency": 5.7, "cubic_forces_at_classical_thermal_displacements_percent_of_harmonic": 21, "four_phonon_percent_of_heat_carrying_phonons_scattering": 14, "tunnelling_percent_of_conductivity": 28}, "ground_state": {"method": "r²SCAN+U", "program": "dft", "energy_above_hull_meV_per_atom": 0, "magnetic_order": "antiferromagnetic"}, "notes_on_the_results": {"notes": ["The direction of the lowest principal value lies along b.", "The conductivity would be 13% higher without four-phonon scattering, and unchanged in the relaxation-time approximation.", "Our own correction for the longest sound waves, which phono3py's mesh samples poorly, gives 12% of the conductivity.", "Tunnelling isn't calculated again for the mean values without four-phonon scattering, with one isotope of each element and in grains, but is held at 0.45 W/(m K).", "By the fitted force constants, the lowest optical mode at Γ is 70 cm⁻¹, with 47% of its kinetic energy on O (24% on O1 and 13% on O4), 24% on Co and 19% on Ba; and the lowest mode of the waves that double the cell, at q = (0, 0, 1/2), is 50 cm⁻¹, moving the atoms mostly along a, with 64% of its kinetic energy on Ba and 19% on O.", "At 600 K its phonons are strongly damped. Heat then also shifts their frequencies, which is left out, and can change the value by a third or more.", "A separate calculation of its harmonic spectrum, by frozen waves, found no imaginary mode at its own wavevectors."]}, "run_times": {"this_property": ["Drawing of randomly displaced supercells: 3 s on 4 vCPUs (AMD EPYC).", "r²SCAN+U single point, 74 runs (spin-polarised): from 22 s (96 atoms, 2 k-points) to 95 s (120 atoms, 4 k-points) on 16 vCPUs, summing to 55 min.", "PBEsol+U single point, 4 runs (24 atoms, spin-polarised): from 20 s (18 k-points, light settings) to 32 s (30 k-points) on 4 vCPUs (AMD EPYC), summing to 1.7 min.", "PBEsol+U single point (24 atoms, 120 k-points, spin-polarised): 39 s on 16 vCPUs (AMD EPYC).", "PBEsol+U search for the lowest filling of the orbitals, 2 runs (24 atoms, spin-polarised, light settings): 12 s (8 k-points) and 38 s (9 k-points) on 4 vCPUs (AMD EPYC).", "PBEsol+U relaxation (24 atoms, 30 k-points, spin-polarised, 6 steps): 25 s on 16 vCPUs (AMD EPYC).", "PBEsol+U single point with band energies, 3 runs (24 atoms, 120 k-points, spin-polarised): from 44 s (bands at 17 k-points) to 67 s (bands at 78 k-points) on 16 vCPUs (AMD EPYC), summing to 2.8 min.", "PBEsol+U DFPT permittivity and Born charges with their ground state (24 atoms, 30 k-points, 48-point k-mesh for the field's response in a reduced basis, spin-polarised): 3.6 min on 16 vCPUs (AMD EPYC).", "phono3py and FourPhonon, phonon Boltzmann transport with three-phonon scattering and randomly sampled four-phonon processes, after a fit of force constants to given forces (24 atoms, 250 three-phonon q-points): 6.6 min on 16 vCPUs (AMD EPYC).", "Together these used 19 vCPU-hours."]}}